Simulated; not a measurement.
{"formula": "Na2Au2ThTe4", "space_group": "C2/m", "property": "orbital make-up of the electronic states", "method": {"name": "r²SCAN+rVV10, with Löwdin's projections of the states", "program": "our DFT code", "known_error": "In our tests on 61 crystals, our DFT code and VASP agreed within 0.05 eV on a centre and 1 point on a share nine times in ten, but another choice of orbitals often changes a share by 10 to 60% of itself, and typically moves a centre by 0.1 eV, or by 0.3 for an early metal's d and 0.7 for a metal's p."}, "notes": ["Our DFT code projects the states on free atoms' orbitals, made orthogonal by Löwdin's method, and our own script averages over energy, so counts and shares are approximate.", "A shell's centre is the mean energy of the middle 80% of its filled states, over all its element's atoms, and its marks are the means around their 10% and 90% points. Its count includes its share of the bonds, so a formally empty shell has one too.", "Energies are from the valence-band top, and states are counted down to −12 eV, or −17 for Th 6d, Te 5s and Te 5p. A shell may have gaps between its marks, so its centre is a mean and needn't be a level. Weight in a distant band can pull a mark far out, and the centre too.", "The shares of the highest filled and the lowest empty state are means over any states that are degenerate with them. Those within 0.3 eV can differ, since a flatter band nearby can outweigh that state.", "In reality the 5f states of Th are much changed by spin–orbit coupling and by correlation, which are left out, so their figures are only a rough guide.", "The rest of the states lies in shells that aren't named, such as most elements' outer s, or in no orbital, as between the atoms. Most metals' empty p shells aren't projected on, so their neighbours' counts and shares take in part of that weight.", "The d shell of Th is wide enough to take in part of the neighbours' states, so its weight in the filled states can be too high.", "The f shell of Th is empty in the free atom, so its count is mixed in from other states, and its weight in the filled states depends much on the projection.", "r²SCAN puts the empty f levels of Th too low, so their share of the lowest empty states can be too high.", "The remaining notes are on the crystal's structure and ground state.", "Without spin–orbit coupling, a narrow gap in r²SCAN+rVV10 of a compound of Sb, Te, Hg or Tl can be too wide as well as too narrow."], "values": {"filled_shells": {"Au 5d": {"electrons_per_atom": 9.8, "centre_eV": -4.42, "lower_mark_eV": -5.4, "upper_mark_eV": -2.4}, "Th 6d": {"electrons_per_atom": 2.6, "centre_eV": null, "lower_mark_eV": null, "upper_mark_eV": -1.6}, "Th 5f": {"electrons_per_atom": 0.7, "centre_eV": -1.85, "lower_mark_eV": -5.0, "upper_mark_eV": -0.8}, "Te 5s": {"electrons_per_atom": 1.8, "centre_eV": -11.52, "lower_mark_eV": -11.9, "upper_mark_eV": -8.5}, "Te 5p": {"electrons_per_atom": 4.6, "centre_eV": -2.96, "lower_mark_eV": -5.3, "upper_mark_eV": -1.1}}, "shares_within_0.3_eV_of_the_valence_band_top_percent": {"Te 5p": 68, "Au 5d": 23, "Th 5f": 4, "Th 6d": 2, "the rest": 3}, "shares_within_0.3_eV_of_the_conduction_band_bottom_percent": {"Th 6d": 67, "Te 5p": 11, "Th 5f": 5, "Te 5s": 2, "Au 5d": 1, "the rest": 14}, "shares_of_the_highest_filled_state_percent": {"Te 5p": 71, "Au 5d": 22, "Th 5f": 6, "the rest": 1}, "shares_of_the_lowest_empty_state_percent": {"Th 6d": 73, "Te 5p": 9, "Te 5s": 2, "Au 5d": 1, "the rest": 15}}, "structure": {"cell": {"a": 15.516, "b": 4.397, "c": 8.19, "beta": 112.93}, "sites": [["Na", "4i", 0.1296, 0, 0.5805], ["Au", "4i", 0.3174, 0, 0.9759], ["Th", "2a", 0, 0, 0], ["Te", "4i", 0.2143, 0, 0.245], ["Te", "4i", 0.4863, 0, 0.2627]], "relaxed_in": "r²SCAN+rVV10", "starting_structure": "a calculated one from the Alexandria database"}, "ground_state": {"method": "r²SCAN+rVV10", "program": "our DFT code", "energy_above_hull_meV_per_atom": 58, "magnetic_order": "none"}, "notes_on_the_results": {"notes": ["Part of Th 6d lies far down, among the s bands, which pull its lower mark down to −10.1 eV, and can pull its centre too, which comes out at −3.76 eV, so neither is given as a value.", "These states are calculated without spin–orbit coupling, which would split Au 5d, Te 5p, Th 5f and Th 6d."]}, "run_times": {"this_property": ["Our DFT code, r²SCAN+rVV10 single point with density of states (9 atoms, 196 k-points, 1,352-point k-mesh for the density of states): 47 s on 16 vCPUs (Intel Xeon)."]}}